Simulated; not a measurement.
{"formula": "Cu3OF5", "space_group": "Pc", "property": "a calculation that gave no result", "of": {"calculation": "magnetocrystalline anisotropy", "settings": {"functional": "r2SCAN", "self-consistent": false}}, "method": {"name": "magnetocrystalline anisotropy, for the crystal as relaxed in r²SCAN", "program": "dft"}, "notes": ["The remaining notes are on the crystal's structure and ground state.", "r²SCAN can choose the wrong magnetic order, or give one to a crystal that really has none."], "caution": "The crystal's structure or ground state is in some doubt; see the notes after the results.", "structure": {"cell": {"a": 4.504, "b": 4.574, "c": 10.171, "beta": 111.66}, "sites": [["Cu", "2a", 0, 0.2186, 0], ["Cu", "2a", 0.3042, 0.2524, 0.3407], ["Cu", "2a", 0.6224, 0.2498, 0.657], ["O", "2a", 0.2662, 0.0883, 0.4983], ["F", "2a", 0.0146, 0.4202, 0.834], ["F", "2a", 0.3692, 0.4391, 0.1835], ["F", "2a", 0.5725, 0.0525, 0.8144], ["F", "2a", 0.7179, 0.4751, 0.5161], ["F", "2a", 0.9189, 0.0408, 0.155]], "relaxed_in": "r²SCAN", "starting_structure": "a calculated one from the Materials Project"}, "ground_state": {"method": "r²SCAN", "program": "dft", "energy_above_hull_meV_per_atom": 73, "magnetic_order": "antiferromagnetic"}, "notes_on_the_results": {"notes": ["The anisotropy is not settled, since the spins' response to spin–orbit coupling comes out unstable. An unstable response may be the method's fault, or the calculated collinear order may be no minimum.", "The remaining notes are on the crystal's structure and ground state.", "Without a U, the gap in r²SCAN of a compound with moments on an open d shell can be several times too narrow."]}, "run_times": {"this_calculation": ["r²SCAN single point with force-theorem magnetic anisotropy, stopped by an error, 3 runs (18 atoms, 72 k-points, spin-polarised): 2.1 to 4.1 min each on 16 vCPUs (Intel Xeon), summing to 9.2 min."]}}